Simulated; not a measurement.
{"formula": "BiSn4S5", "space_group": "I4", "property": "relaxed structure and formation energy", "method": {"name": "r²SCAN+rVV10", "program": "our DFT code"}, "notes": ["A learned potential took the relaxation's first steps, and DFT finished it. No distortion of lower symmetry was looked for, except any that an order of spins or orbitals brings, so the crystal may be unstable against one.", "The values with spin–orbit coupling rest on a further run, with no atom moved. All the others leave it out. In our tests on six compounds, our DFT code and VASP differed by 0.01 eV per atom on average in the coupling's effect on the formation energy.", "The hull is built from a list of measured and predicted phases of these elements, in the same method. Most of those were relaxed by a learned potential and then loosely by DFT, which in a few left the potential's cell as it was.", "Without spin–orbit coupling, which lowers free atoms of Tl, Pb, Bi and Po, the cohesive energy is too high.", "The states at the Fermi level are averaged over about 0.1 eV.", "A label such as S1 counts that element's sites, in the structure's order.", "The formation energy is relative to rhombohedral Bi, grey Sn and orthorhombic S₈.", "Our list of phases has no other structure of this formula, so none was compared."], "caution": "Some of these results are doubtful; see the notes after them.", "structure": {"cell": {"a": 9.132, "c": 5.96}, "sites": [["Bi", "2a", 0, 0, 0], ["Sn", "8c", 0.1026, 0.2958, 0.5075], ["S", "2a", 0, 0, 0.4759], ["S", "8c", 0.1021, 0.2944, 0.0528]], "relaxed_in": "r²SCAN+rVV10", "before_relaxation": {"source": "a calculated one from the Alexandria database", "space_group": "I4", "cell": {"a": 9.254, "c": 5.947}, "sites": [["Bi", "2a", 0, 0, 0], ["Sn", "8c", 0.1028, 0.2983, 0.4984], ["S", "2a", 0, 0, 0.4867], ["S", "8c", 0.1019, 0.2943, 0.03]]}}, "values": {"formation_energy_eV_per_atom": -0.362, "energy_above_hull_meV_per_atom": 131, "cohesive_energy_eV_per_atom": 3.54, "band_gap_eV": 0.0, "states_at_fermi_level_per_eV_per_atom": 0.25, "unenhanced_sommerfeld_coefficient_mJ_per_K2_per_mol_of_atoms": 0.59, "density_g_per_cm3": 5.64, "volume_Å3_per_atom": 24.85, "magnetic_order": "none", "formation_energy_with_spin_orbit_eV_per_atom": -0.348, "band_gap_with_spin_orbit_eV": 0.0, "states_at_fermi_level_with_spin_orbit_per_eV_per_atom": 0.23, "dimensions_of_bonding": 3, "is_polar": true, "nearest_neighbours_Å": {"Sn–S": 2.71, "Bi–S": 2.84}, "neighbours": {"Bi": "6 S (1 at 2.84, 4 at 2.86 and 1 at 3.12 Å) [BiS₆ octahedron, uneven bonds, angles 84 to 96°]", "Sn": "6 S at 2.71 to 3.25 Å [SnS₆ octahedron, uneven bonds, angles 85 to 96°]", "S1": "2 Bi at 2.84 and 3.12 Å and 4 Sn at 2.87 Å", "S2": "5 Sn at 2.71 to 3.25 Å and 1 Bi at 2.86 Å"}, "lowest_mixture_of_other_formulas": [{"formula": "SnS", "space_group": "Pnma", "share_of_atoms": 0.8, "formation_energy_eV_per_atom": -0.522, "structure_is_from": "the Materials Project"}, {"formula": "Bi2S3", "space_group": "Pnma", "share_of_atoms": 0.167, "formation_energy_eV_per_atom": -0.454, "structure_is_from": "the Materials Project"}, {"formula": "Bi", "share_of_atoms": 0.033}], "energy_above_that_mixture_meV_per_atom": 131}, "notes_on_the_results": {"notes": ["In a separate calculation of its elastic constants at 0 K, a strain lowered the structure's energy, so it came out mechanically unstable. These values are for it undistorted.", "Through its 6 S, Bi shares edges with 12 Sn, and corners with 2 Bi (Bi–S–Bi 180°) and 4 Sn. Through its 6 S, Sn shares edges with 3 Bi and 9 Sn, and corners with 1 Bi and 5 Sn (Sn–S–Sn 169 to 179°).", "No lower state came from starting with parallel or opposed spins."], "on_the_method": {"known_error": "On compounds with a large volume per atom in our tests, it missed measured formation enthalpies by 0.06 eV per atom and volumes by 1.7% on average. Its competing phases and elements may have used any of our builds. Put on one zero, their energies agreed within 0.13 meV per atom in nine of ten, but about one magnetic run in fifty ended in another state."}}, "run_times": {"relaxation_and_ground_state": ["The learned potential PET-MAD, first guess at the structure, which DFT may not use (10 atoms): 13 s on 4 vCPUs (Intel Xeon).", "Our DFT code, r²SCAN+rVV10 single point, 3 runs (10 atoms): from 16 s (160 k-points, light settings) to 22 s (32 k-points, spin-polarised) on 4 vCPUs (Intel Xeon), summing to 57 s.", "Our DFT code, r²SCAN+rVV10 single point, 6 runs: from 5 s (10 atoms, 160 k-points, spin-polarised, light settings) to 20 s (20 atoms, 96 k-points, spin-polarised, light settings) on 16 vCPUs, summing to 65 s.", "Our DFT code, r²SCAN+rVV10 relaxation (10 atoms, 160 k-points, 9 steps): 17 s on 16 vCPUs (AMD EPYC).", "Our DFT code, r²SCAN+rVV10 single point with band energies (10 atoms, 180 k-points, bands at 125 k-points): 16 s on 16 vCPUs (AMD EPYC).", "Our DFT code, r²SCAN+rVV10 single point with density of states (10 atoms, 5×5×5 k-mesh, 10×10×10 k-mesh for the density of states): 14 s on 16 vCPUs (Intel Xeon).", "Our DFT code, r²SCAN+rVV10+SOC single point with density of states (10 atoms, 5×5×5 k-mesh, 10×10×10 k-mesh for the density of states): 74 s on 16 vCPUs (Intel Xeon).", "Together these used 54 vCPU-minutes."]}}